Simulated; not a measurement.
{"formula": "LaRh3Si2", "space_group": "Imma", "property": "dilute substitutional solute", "of": {"solute": "B", "on_the_site_of": "Si"}, "method": {"name": "r²SCAN supercell, relaxed in a fixed cell and corrected for its strain", "program": "our DFT code", "known_error": "In pure non-magnetic metals, plain r²SCAN missed 22 measured heats of solution by 0.13 eV on average and up to 0.5, 32 changes of volume by 0.6 Å³ and up to 3.8, with transition metals' the worst, and 18 bindings with a vacancy by 0.07 eV and up to 0.2, and all three heats at saturation were 0.3 to 0.7 eV too high; no compound was checked."}, "notes": ["One atom of B took the place of one of Si in a supercell of 60 atoms that repeats every 9.8 Å, and the atoms were relaxed in the fixed cell."], "structure": {"cell": {"a": 7.143, "b": 9.804, "c": 5.628}, "sites": [["La", "4e", 0, 0.25, 0.7096], ["Rh", "4c", 0.25, 0.25, 0.25], ["Rh", "8f", 0.2837, 0, 0], ["Si", "8h", 0, 0.0776, 0.1975]], "relaxed_in": "r²SCAN", "starting_structure": "a calculated one from the Materials Project"}, "values": {"replaces": "Si", "heat_of_solution_from_its_element_eV": -0.49, "chemical_potential_of_the_replaced_atom_for_that_heat_from_its_element_eV": -2.19, "heat_of_solution_at_saturation_eV": 0.58, "change_of_volume_Å3_per_solute_atom": -7.5}, "ground_state": {"method": "r²SCAN", "program": "our DFT code", "energy_above_hull_meV_per_atom": 0, "magnetic_order": "none"}, "notes_on_the_results": {"notes": ["Its heat of solution on Si is −0.49 eV, counted from α-rhombohedral B (space group R-3m), so dissolving it gives off heat. That is for the growth of the host that favours the solute most, with a chemical potential, counted from the element at 0 K, of −2.19 eV for Si, in equilibrium with solid LaRh₂ from the Materials Project and solid La₂Rh₁₂Si₇ from Alexandria. At saturation the heat on Si is 0.58 eV, with chemical potentials, counted from the elements at 0 K, of −0.77 eV for B and −1.89 eV for Si, in equilibrium with solid LaRh₂Si (structure by analogy), solid La₂Rh₉B₆ from the Materials Project and solid La₂Rh₅B₄ from the Materials Project. That heat depends on how stable solid LaRh₂Si really is, for which only a predicted structure was used. The higher the heat at saturation, the less dissolves there. The other elements' sites weren't calculated, and may be cheaper.", "Relaxing moves the nearest atoms: 6 Rh by 0.10 Å inwards on average; 1 Si by 0.03 Å outwards. The B ends 0.13 Å off the site, and as nearest neighbours has 6 Rh at 2.26 to 2.41 Å and 1 Si at 2.81 Å. By the cell's stress and the host's bulk modulus, each atom of B would shrink the crystal by 7.5 Å³, or 46% of a mean atom's volume. For the fixed cell's strain, 0.02 eV has been taken off its energy there. This state has no moments, and no run started with one on the solute.", "No site between the atoms was calculated, and B usually prefers one in a metal. The cell was relaxed again after the B had been pushed 0.3 Å off its place, so that no symmetry could hold it. That gained no more than 0.02 eV. A lower form may still have been missed. Zero-point motion and the entropy of vibrations are left out.", "The remaining notes are on the crystal's structure and ground state.", "An estimate puts this formula's other structure higher. It rests on a stored DFT result in ABINIT's r²SCAN, shifted by a fit to the scale of our DFT code's r²SCAN. Only the shift depends on a structure that a learned potential relaxed."]}, "run_times": {"this_property": ["Choice of a supercell: 3 s on 16 vCPUs (AMD EPYC).", "Our DFT code, r²SCAN single point, 5 runs: from 17 s (12 atoms, 800 k-points) to 4.5 min (60 atoms, 160 k-points) on 16 vCPUs (AMD EPYC), summing to 7.1 min.", "Our DFT code, r²SCAN relaxation in a fixed cell, 3 runs (60 atoms, 18 k-points): from 63 s (5 steps) to 78 s (6 steps) on 16 vCPUs (AMD EPYC), summing to 3.5 min.", "Together these used 2.8 vCPU-hours.", "Its runs, timed or not, include those on the perfect crystal, but not any shared ones behind its elements' energies and its competing phases."]}}